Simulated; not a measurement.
{"film": "amorphous Ga₂O₃", "defect": "one added H", "method": "Plane-wave PAW DFT in VASP 6.6.1, with the potentials In_d, Ga_d_GW, Zn, O and H, at 450 eV, in a periodic amorphous cell of about 72 metal atoms, made self-consistent at the one k-point (¼, ¼, ¼). Each run begins with a rough one in PBEsol, which in a charged cell gives a BRMIX warning, as it starts from neutral atoms. Every run is a single point at a structure that r²SCAN relaxed in our DFT code, in a cell that a learned potential had quenched. A defect's structure is a minimum from a search about one site. It needn't be the lowest there, nor its charge the stable one. The cell has one defect for about 100 O, and a uniform background cancels any charge. Its O are matched to the perfect film's by the least movement, which also names any vacant site, and a distance from the defect is from the nearest of that site and its H. r²SCAN and LAK are meta-GGAs, and HSE06 is a screened hybrid. A quadrupole coupling, as NMR sees it, is C_Q = eQV_zz/h, where V_zz is the largest principal value in size of the electric field gradient at the nucleus, with the atoms at rest and no spin. η is that tensor's asymmetry, from 0 to 1, and near 1 the sign of C_Q means little. Q is 2.85783 for ²H, −25.58 for ¹⁷O, 772 for ¹¹⁵In, 107 for ⁷¹Ga and 122 for ⁶⁷Zn, in mb (Pyykkö, Mol. Phys. 116, 1328, 2018), the last good to 8%. The cores are frozen, so their polarisation is left out. The atoms described are any H, any hydroxyl's O, the nearest metal to any H on metal and, where electrons are trapped, the nearby metal or pair of metals whose spheres gain most s electrons in r²SCAN. Beside an H, those must also match the metals that hold the electrons in our DFT code. If that leaves no O or no metal, the most changed one is added, which is that within 4 Å whose 1s level the defect moves most, up or down. In, Ga and Zn count as bonded to O within 2.65, 2.35 and 2.5 Å, and to H within 2.45, 2.2 and 2.25, and H to O within 1.3.", "film's_making": "The film is modelled by 8 cubic, periodic and stoichiometric cells of 180 atoms, with no surface and no hydrogen of their own. A learned potential cooled each from a melt, at 10 K/ps from 1,900 to 700 K, at no pressure. r²SCAN relaxed the cells to zero pressure, though a cube keeps a shear stress of about 1 GPa, and aged them: it put a vacancy (neutral, and +2) or a proton at each O, or a hydride beside each metal atom, relaxed, undid that and relaxed again, and kept any form that was over 0.04 eV lower with no O–O or metal–metal bond. A wider search can still find lower ones. A sputtered or ALD film isn't made so, and its structure may differ.", "known_errors": "Against PySCF's r²SCAN with all electrons in 11 small molecules, the gradients at In, Ga and Zn were on average 10 to 12% too small with the usual potentials, and 2 to 4% with semicore ones, which free the next s and p shells. With either they were about 4% too small at O, and 3% too large at H. In four cells of amorphous InGaZnO₄, semicore potentials raised In's by 10%, Ga's by 9% and Zn's by 4%. No value here is corrected for that. In five defects' cells with the usual potentials, a cutoff of 600 eV or four k-points moved an element's in r²SCAN by under 1% on average. No larger cell was tried, and no second code has repeated a film.", "lab_check": "Against seven measured couplings of Zn, Ga and O in crystalline oxides and hydroxides, r²SCAN's median miss was 20%, which misses our bar of 15%, LAK's 20% and HSE06's 18%. r²SCAN's were 20 to 26% too small at three Ga, 43% at the one Zn, and up to 17% too large at three O. With semicore potentials, which we tried afterwards, its median miss was 18%. We found none at In or H, or in a film.", "series": "Quadrupole couplings: added H atoms in amorphous Ga₂O₃", "cell": {"name": "cell 1, site 80", "atoms_with_no_defect": "Ga72 O108", "side_Å": 12.95, "film's_density_g/cm³": 5.26}, "charge": "−1", "hydrogen_is": "H on metal", "atoms_within_4_Å_of_the_defect_or_described_below,_by_their_numbers_in_this_cell,_xyz_in_Å": "H 180: 0.00 0.00 0.00; Ga 18: -0.64 -0.94 -1.09; O 151: 0.61 2.34 -0.46; Ga 5: 0.80 -1.22 2.08; Ga 71: 2.29 -1.07 -0.45; O 170: 2.20 -0.23 1.32; O 164: 0.98 -2.33 0.54; O 82: 1.16 -1.16 -1.99; O 80: -1.84 -1.82 0.15; O 152: -1.61 0.49 -2.05; Ga 53: -0.63 2.08 -1.82; O 104: -0.65 -0.27 2.82; O 159: 3.12 0.37 -1.45; O 168: -1.02 -2.24 -2.46; O 88: 1.21 1.73 -2.90; Ga 25: 2.35 2.41 -1.47; Ga 42: 2.02 0.10 -3.17; Ga 22: 0.15 3.71 0.67; Ga 45: -1.57 -3.32 1.20; O 163: -3.83 0.42 -0.38; O 153: -2.96 1.08 2.38; Ga 13: -2.51 -0.83 2.99; Ga 57: -3.73 -1.43 0.06", "about_this_form": ["This form came from a search for H on metal, which usually isn't the lowest at this charge: in r²SCAN a hydroxyl beside a metal–metal bond is often lower.", "The film doesn't go back once this defect is undone, so its changes include a lasting rearrangement."], "nuclei": [{"nucleus": "²H of atom 180", "is": "an H on metal", "neighbours_(and_how_many_O_each_metal_has)": "Ga at 1.58 Å (4 O); nearest O at 2.46 and 2.58 Å", "C_Q_MHz": {"r²SCAN": 0.064, "LAK": 0.067, "HSE06": 0.065}, "η": {"r²SCAN": 0.09, "LAK": 0.1, "HSE06": 0.09}}, {"nucleus": "¹⁷O of atom 170", "is": "the most changed O within 4 Å", "neighbours_(and_how_many_O_each_metal_has)": "Ga at 1.84 Å (4 O), Ga at 1.88 Å (4 O), Ga at 1.95 Å (5 O)", "from_the_defect_Å": 2.58, "in_the_perfect_film": "Ga at 1.86 Å (4 O), Ga at 1.87 Å (4 O), Ga at 1.90 Å (4 O)", "moved_from_there_Å": 0.15, "in_the_perfect_film_in_r²SCAN": {"C_Q_MHz": 6.4, "η": 0.41}, "C_Q_MHz": {"r²SCAN": 6.23, "LAK": 5.84, "HSE06": 6.45}, "η": {"r²SCAN": 0.36, "LAK": 0.36, "HSE06": 0.36}}, {"nucleus": "⁷¹Ga of atom 18", "is": "the nearest metal to an H on metal", "neighbours": "O at 1.92, 1.94, 1.98 and 2.02 Å; H at 1.58 Å; nearest metal Ga at 3.00 Å", "from_the_defect_Å": 1.58, "in_the_perfect_film": "O at 1.81, 1.83, 1.85 and 1.87 Å; nearest metal Ga at 3.08 Å", "moved_from_there_Å": 0.29, "in_the_perfect_film_in_r²SCAN": {"C_Q_MHz": -17.0, "η": 0.36}, "C_Q_MHz": {"r²SCAN": -34.3, "LAK": -34.5, "HSE06": -35.2}, "η": {"r²SCAN": 0.58, "LAK": 0.59, "HSE06": 0.57}}], "other_atoms_within_4_Å": {"columns": "the atom (and its neighbours), its distance from the defect in Å, C_Q in MHz in the perfect film in r²SCAN, the same here in r²SCAN, LAK and HSE06, and η here in r²SCAN", "rows": ["O 151 (Ga3) 2.46 4.35 5.14 4.85 5.25 0.33", "Ga 5 (4 O) 2.54 16.6 20.4 20.5 20.9 0.33", "Ga 71 (5 O, was 4 O) 2.57 10.6 12.8 13.0 13.0 0.19", "O 164 (Ga3) 2.58 -4.20 4.41 4.18 4.54 0.78", "O 82 (Ga4, was Ga3) 2.58 5.44 2.47 2.32 2.59 0.71", "O 80 (Ga3) 2.59 4.41 5.18 4.90 5.35 0.57", "O 152 (Ga3) 2.65 6.38 6.20 5.77 6.37 0.48", "Ga 53 (5 O) 2.83 -21.7 19.6 19.8 20.3 0.98", "O 104 (Ga3) 2.91 6.26 6.71 6.39 6.86 0.61", "O 159 (Ga4) 3.46 -2.23 2.77 2.66 2.83 0.68", "O 168 (Ga3) 3.48 5.38 5.21 4.78 5.46 0.32", "O 88 (Ga4) 3.59 2.64 -2.71 -2.52 -2.85 0.75", "Ga 25 (6 O) 3.67 -24.5 -22.0 -22.3 -22.8 0.22", "Ga 42 (5 O) 3.76 14.2 8.4 8.4 8.6 0.59", "Ga 22 (4 O) 3.77 -13.9 -12.8 -12.8 -13.3 0.54", "Ga 45 (4 O, was 5 O) 3.86 -6.7 9.7 9.9 10.1 0.57", "O 163 (Ga3) 3.88 5.82 6.21 5.85 6.37 0.55", "O 153 (Ga3) 3.95 6.30 6.37 5.87 6.61 0.14", "Ga 13 (5 O) 3.99 -11.0 -11.5 -11.7 -11.9 0.80", "Ga 57 (5 O) 4.00 21.4 18.3 18.4 18.7 0.77"]}, "run_times": ["r²SCAN ground state, with core levels and field gradients, in VASP, 2 runs (180 to 181 atoms): 492 to 750 s each on 16 vCPUs (AMD EPYC, Intel Xeon).", "LAK ground state, with core levels and field gradients, in VASP (181 atoms): 898 s on 16 vCPUs (AMD EPYC).", "HSE06 ground state, with core levels and field gradients, in VASP (181 atoms): 5,162 s on 16 vCPUs (AMD EPYC)."]}